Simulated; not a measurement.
{"formula": "Sc3AlGe2", "space_group": "Immm", "property": "electric field gradients and quadrupole couplings", "method": {"name": "r²SCAN", "program": "dft", "known_error": "In our tests on 74 crystals, 83 quadrupole couplings of various elements lay typically 10% from the measured ones, and within 25% four times in five, though small ones can be far off."}, "notes": ["The gradients are for atoms at rest. Vzz is the tensor's principal value of largest size. A coupling is the size of eQVzz/h, for the isotope's tabulated quadrupole moment Q (Stone, IAEA, INDC(NDS)-0833, 2021). A site's number counts its element's sites in the structure's order."], "caution": "Some of these results are doubtful; see the notes after them.", "structure": {"cell": {"a": 3.919, "b": 4.084, "c": 14.422}, "sites": [["Sc", "2a", 0, 0, 0], ["Sc", "4j", 0.5, 0, 0.1735], ["Al", "2c", 0.5, 0.5, 0], ["Ge", "4j", 0.5, 0, 0.3651]], "relaxed_in": "r²SCAN", "starting_structure": "a calculated one from the Alexandria database"}, "values": {"sites": {"Sc1": {"Vzz_1e21_V_per_m2": -0.37, "asymmetry": 0.58, "isotope": "45Sc", "quadrupole_coupling_size_MHz": 1.99, "highest_NQR_line_MHz": 0.412}, "Sc2": {"Vzz_1e21_V_per_m2": -0.5, "asymmetry": 0.38, "isotope": "45Sc", "quadrupole_coupling_size_MHz": 2.64, "highest_NQR_line_MHz": 0.558}, "Al": {"Vzz_1e21_V_per_m2": -2.96, "asymmetry": 0.43, "Vzz_axis": "along b", "isotope": "27Al", "quadrupole_coupling_size_MHz": 10.5, "highest_NQR_line_MHz": 3.05}, "Ge": {"Vzz_1e21_V_per_m2": -4.98, "asymmetry": 0.96, "isotope": "73Ge", "quadrupole_coupling_size_MHz": 23.6, "highest_NQR_line_MHz": 3.63}}}, "ground_state": {"method": "r²SCAN", "program": "dft", "energy_above_hull_meV_per_atom": 38, "magnetic_order": "none"}, "notes_on_the_results": {"notes": ["By Löwdin's projections, Al's p orbital along the axis of Vzz holds 1.00 electrons, and the two across it 0.68 each on average. These counts move charge from anions to cations, so they compare only between sites with like neighbours, and to about 0.03 electron. In our tests such counts followed large changes of a gradient, but not always those of about 10%.", "At Sc1, Sc2 and Ge, a coarser mesh of k-points may change the gradient by up to a quarter, or by 0.04 × 10²¹ V/m² where it is small.", "Where the asymmetry is near 1, Vzz's sign and axis say little."]}, "run_times": {"this_property": ["r²SCAN single point with electric field gradients, 2 runs (6 atoms): 11 s (1,728 k-points) and 16 s (3,456 k-points) on 16 vCPUs (AMD EPYC).", "r²SCAN single point (6 atoms, 800 k-points): 21 s on 4 vCPUs (AMD EPYC).", "Together these used 8.6 vCPU-minutes."]}}